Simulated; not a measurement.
{"formula": "Ba2Pd3Sn4Bi", "space_group": "P-4m2", "property": "optical response and colour of a metal", "method": {"name": "r²SCAN", "program": "dft", "known_error": "In our tests on 21 metals, its reflectance near 633 nm missed the measured one by 4 percentage points in the median, but by 19 to 28 in copper, TiN and AuAl₂, and in an earlier test by 38 in VN."}, "notes": ["The spectrum is that of independent particles, without local fields or spin–orbit coupling. The free electrons' damping isn't calculated, but taken as 0.1 eV. The transitions between bands are smeared by 0.1 eV, and their lifetimes, which would smooth peaks and dips, are left out.", "A reflectance is a flat surface's at normal incidence, and the colour is that of its mirror reflection in daylight. They and ε are means over polarisations. The film is free-standing and has that mean ε, and the sunlight is AM1.5G. The sphere is far smaller than the wavelength, and a value for a range is a mean over photon energy. The dip is the lowest clear local minimum from 390 to 750 nm, and its place is only rough.", "The lowest plasmon is taken as the first energy at which ε₁ rises through zero with an ε₂ under 2, or under 5 if that zero is sharp. The strongest peak of energy loss can lie far higher. Over 8 eV ε₁ often grazes zero, so the plasmon can be many eV wide, and another zero could have counted. Its energy hasn't been tested against measurement."], "values": {"unscreened_plasma_energy_of_free_electrons_eV": 3.54, "least_unscreened_plasma_energy_over_polarisations_eV": 2.32, "polarisation_of_plasmon_and_onset": "across c", "lowest_plasmon_eV": 11.36, "interband_onset_eV": null, "reflectance_percent": {"450 nm": 46, "550 nm": 52, "633 nm": 55, "650 nm": 56}, "permittivity_at_633_nm": {"ε1": -3.8, "ε2": 15}, "dip_in_reflectance": {"wavelength_nm": 460, "reflectance_percent": 45}, "interband_ε2": {"0.5 eV": 65, "0.75 eV": 42, "1 eV": 35, "1.25 eV": 24, "1.5 eV": 20, "2 eV": 14, "3 eV": 10, "5 eV": 6.5}, "plasmonic_quality_−ε1/ε2_at_633_nm": 0.26, "colour_CIELAB": {"L*": 77, "a*": 1, "b*": 6, "C*": 6}, "sunlight_absorbed_by_an_opaque_piece_percent": 42, "daylight_through_a_10_nm_film_percent": 33, "width_of_hyperbolic_range_eV": 0.0, "absorption_of_a_small_sphere_in_water_um2_per_um3": {"400 to 700 nm": 21, "700 to 1350 nm": 6.2}, "mean_interband_ε2_from_800_to_2500_nm": 36}, "structure": {"cell": {"a": 4.808, "c": 11.439}, "sites": [["Ba", "2g", 0, 0.5, 0.2593], ["Pd", "1a", 0, 0, 0], ["Pd", "2g", 0, 0.5, 0.6154], ["Sn", "1c", 0.5, 0.5, 0.5], ["Sn", "1d", 0, 0, 0.5], ["Sn", "2g", 0, 0.5, 0.8478], ["Bi", "1b", 0.5, 0.5, 0]], "relaxed_in": "r²SCAN", "starting_structure": "a calculated one from the Alexandria database"}, "ground_state": {"method": "r²SCAN", "program": "dft", "energy_above_hull_meV_per_atom": 105, "magnetic_order": "none"}, "notes_on_the_results": {"notes": ["The free electrons' plasma energy is 3.54 eV (4.0 across c and 2.3 along c). The plasmon is given for light polarised across c, where the crystal conducts best. That polarisation's ε₁ first rises through zero at 3.91 eV, but with an ε₂ of 7.8 that is too damped to count as a plasmon. The lowest zero that is sharp, or has little loss, is the plasmon at 11.36 eV.", "For light polarised across c, the ε₂ of the transitions between bands is already over 1 at 0.3 eV, the lowest energy that is looked at, so no onset is given. A clear window, in which it stays under 1 just above the plasmon, is looked for only where the plasmon lies under 5 eV.", "At 633 nm, by axis, ε is −6.5 + 15i across c and 1.8 + 15i along c. Depending on the polarisation, it reflects 59% across c and 47% along c, a contrast of 12 points.", "The absorption of a small sphere of it in water has no strong, clear peak between 0.5 and 5 eV, but rises to 75 μm² per μm³ by 5 eV. The sphere's plasmon needs ε₁ near −3.5 and a small ε₂.", "From 3.29 eV to 3.89 eV, ε₁ is negative for one polarisation and positive for another, and that is the widest of several such stretches. But to count as hyperbolic it has to be larger in size than ε₂ in both, and no such range is 0.05 eV wide. Within that stretch it comes nearest at 3.44 eV, where ε is −1.3 + 8.0i across c and 1.4 + 7.9i along c."]}, "run_times": {"this_property": ["r²SCAN single point with independent-particle optics (10 atoms, 256 k-points, 128-point k-mesh for the optics, 172 bands, k·p interpolation between the k-points): 2.2 min on 4 vCPUs (AMD EPYC)."]}}